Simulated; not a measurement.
{"series": "NbH3Cp2* → NbH2Cp2* + H* (Cp is cyclopentadienyl, C5H5) on NbSi₂(10-12)", "what_changes": "the layer that covers the face", "about": "These values are gathered from the members' own records, and the series may have further members that aren't given here. A pair of members is compared in the methods that have both. The methods disagree on it if two put it in opposite orders, each by more than any stated margin, and it's otherwise too close to tell if one is within that margin. Signs are counted likewise. A percentage is null where the mean size is within the margin. Agreement between methods doesn't show that they're right.", "quantities": [{"quantity": "the top above the free molecule, in eV", "methods_and_checks": ["Plane-wave PAW DFT. rev-vdW-DF2 made the structures and vibrations, from starts that learned potentials proposed, and r²SCAN+rVV10, optB88-vdW and RPBE are single points on those structures. optB88-vdW is close kin to rev-vdW-DF2, so their agreement shows little. RPBE has no dispersion, so it binds large fragments too weakly, to the slab and to each other. A star marks what is adsorbed. Energies are electronic, with no zero-point energy unless they say so. PET-MAD ran with D3 dispersion. A covered cell keeps its whole layer, and no barrier to getting through that is counted. Against 15 barriers of small molecules on Ru, Rh, Ir and NiAl, derived from measurements (three are those of functionals that match molecular beams, one of them RPBE), the mean absolute error was 0.41 eV (46% of the mean size) in rev-vdW-DF2, 0.50 (55%) in r²SCAN+rVV10, 0.35 (39%) in optB88-vdW and 0.16 (18%) in RPBE. On average rev-vdW-DF2 put the 7 from the gas 0.56 eV (77%) too low, the 5 splittings on the surface 0.29 eV (31%) too low and the 3 recombinations 0.28 eV (22%) too high. In rev-vdW-DF2, 29 differences between them of over 0.2 eV (0.87 on average) were 58% off, and 86% had the right sign. So rev-vdW-DF2 missed our pass mark (0.2 eV and 25%, with differences under 50% off and 85% right in sign). RPBE met it. Trends between faces are barely tested. No measured case had a halogen, a precursor or a large ligand, or was on Mo or a silicide. That check is of clean faces. Among spectators only two values were checked, water's binding among O on Ru and CO's barrier to burning among O on Rh (with 0.44 of a layer, against the measured 0.5), and the mean absolute error was 0.18 eV (20% of the mean size) in rev-vdW-DF2, 0.33 (37%) in r²SCAN+rVV10, 0.18 (21%) in optB88-vdW and 0.27 (30%) in RPBE. These are too few for a pass."], "members": [{"member": "none", "rev-vdW-DF2": -1.22, "r²SCAN+rVV10": -1.39, "optB88-vdW": -1.13, "RPBE": 0.62}, {"member": "I*, 10 in the cell, or 4.9 a nm²", "note": "Its own record lists doubts.", "r²SCAN+rVV10": -0.4, "optB88-vdW": -0.58, "RPBE": 1.36}]}]}